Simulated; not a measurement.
{"formula": "Sr4RhAg2", "space_group": "C2/m", "property": "relaxed structure and formation energy", "method": {"name": "r²SCAN", "program": "dft", "known_error": "On alloys and other crystals with few anions or none in our tests, it missed measured formation enthalpies by 0.05 eV per atom and volumes by 1.5% on average. Its competing phases and elements may have used any of our builds. Put on one zero, their energies agreed within 0.13 meV per atom in nine of ten, but about one magnetic run in fifty ended in another state."}, "notes": ["A learned potential took the relaxation's first steps, and DFT finished it. No distortion of lower symmetry was looked for, except any that an order of spins or orbitals brings, so the crystal may be unstable against one.", "The hull is built from a list of measured and predicted phases of these elements, in the same method. Most of those were relaxed by a learned potential and then loosely by DFT, which in a few left the potential's cell as it was.", "In our tests the cohesive energies of 22 transition metals missed by 0.4 eV per atom on average, and a compound carries its elements' errors in proportion.", "The states at the Fermi level are averaged over about 0.1 eV.", "A label such as Sr1 counts that element's sites, in the structure's order.", "The formation energy is relative to fcc Sr (ferromagnetic in r²SCAN, unlike the real metal; the moments lower that metal by about 8 meV per Sr atom), fcc Rh and fcc Ag.", "Our list of phases has no other structure of this formula, so none was compared."], "values": {"formation_energy_eV_per_atom": -0.21, "energy_above_hull_meV_per_atom": 46, "cohesive_energy_eV_per_atom": 2.83, "band_gap_eV": 0.0, "states_at_fermi_level_per_eV_per_atom": 0.56, "unenhanced_sommerfeld_coefficient_mJ_per_K2_per_mol_of_atoms": 1.32, "density_g_per_cm3": 4.71, "volume_Å3_per_atom": 33.68, "magnetic_order": "none", "dimensions_of_bonding": 3, "is_polar": false, "nearest_neighbours_Å": {"Ag–Ag": 2.89, "Sr–Rh": 2.92}, "neighbours": {"Sr1": "1 Rh at 2.92 Å and 4 Ag (2 at 3.35, 1 at 3.52 and 1 at 3.57 Å)", "Sr2": "2 Rh at 2.99 Å (101° apart) and 3 Ag (2 at 3.32 and 1 at 3.35 Å)", "Rh": "6 Sr (2 at 2.92 and 4 at 2.99 Å) [octahedron, angles 79 to 101°]", "Ag": "2 Ag at 2.89 Å (107° apart) and 7 Sr at 3.32 to 3.57 Å"}, "shortest_distances_of_other_pairs_Å": {"Sr–Sr": 3.79, "Rh–Ag": 3.93}, "lowest_mixture_of_other_formulas": [{"formula": "Sr5Rh2Ag", "space_group": "I4/mcm", "share_of_atoms": 0.571, "formation_energy_eV_per_atom": -0.232, "structure_is_by_analogy": true}, {"formula": "SrAg", "space_group": "Pnma", "share_of_atoms": 0.429, "formation_energy_eV_per_atom": -0.289, "structure_is_from": "the Materials Project"}], "energy_above_that_mixture_meV_per_atom": 46}, "structure": {"cell": {"a": 15.913, "b": 4.636, "c": 6.579, "beta": 103.71}, "sites": [["Sr", "4i", 0.1485, 0, 0.8118], ["Sr", "4i", 0.4195, 0, 0.7364], ["Rh", "2a", 0, 0, 0], ["Ag", "4i", 0.2341, 0, 0.3654]], "relaxed_in": "r²SCAN", "before_relaxation": {"source": "a calculated one from the Alexandria database", "space_group": "C2/m", "cell": {"a": 15.945, "b": 4.676, "c": 6.569, "beta": 103.37}, "sites": [["Sr", "4i", 0.1504, 0, 0.8144], ["Sr", "4i", 0.4205, 0, 0.7328], ["Rh", "2a", 0, 0, 0], ["Ag", "4i", 0.2326, 0, 0.3613]]}}, "notes_on_the_results": {"notes": ["No lower state came from starting with parallel spins."]}, "run_times": {"relaxation_and_ground_state": ["The learned potential PET-MAD, first guess at the structure, which DFT may not use (7 atoms): 12 s on 4 vCPUs (AMD EPYC).", "r²SCAN single point, 4 runs (7 atoms): from 11 s (144 k-points, light settings) to 34 s (144 k-points, spin-polarised, light settings) on 4 vCPUs (AMD EPYC), summing to 82 s.", "r²SCAN single point (7 atoms, 392 k-points): 12 s on 16 vCPUs (AMD EPYC).", "r²SCAN relaxation (7 atoms, 196 k-points, 5 steps): 15 s on 16 vCPUs (AMD EPYC).", "r²SCAN single point with band energies (7 atoms, 200 k-points, bands at 278 k-points): 11 s on 16 vCPUs (AMD EPYC).", "Together these used 16 vCPU-minutes."]}}